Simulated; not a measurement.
{"formula": "La2AgAl7", "space_group": "P-4m2", "property": "plasma frequency and Fermi velocity", "method": {"name": "r²SCAN", "program": "The DFT code and BoltzTraP2 26.3.1", "known_error": "In our tests on 28 metals, its plasma frequencies missed the measured ones by 13% in the median and were mostly too high, most of all in the magnets Fe and FeSn, at 1.7 and 2.6 times the measured."}, "notes": ["BoltzTraP2 interpolated the bands from 11532 irreducible k-points. The sums over the Fermi surface are at 300 K, without spin–orbit coupling. The plasma frequency is Drude's, unscreened. All electrons are taken to have one mean free path λ, which isn't calculated. Correlations that make electrons heavier are left out."], "caution": "The crystal's structure or ground state is in some doubt; see the notes after the results.", "structure": {"cell": {"a": 4.37, "c": 11.068}, "sites": [["La", "2g", 0, 0.5, 0.2529], ["Ag", "1a", 0, 0, 0], ["Al", "1b", 0.5, 0.5, 0], ["Al", "1c", 0.5, 0.5, 0.5], ["Al", "1d", 0, 0, 0.5], ["Al", "2g", 0, 0.5, 0.6367], ["Al", "2g", 0, 0.5, 0.8675]], "relaxed_in": "r²SCAN", "starting_structure": "a calculated one from the Open Quantum Materials Database"}, "values": {"plasma_frequency_eV": 2.33, "rms_fermi_velocity_1e5_m_per_s": 4.08, "resistivity_times_mean_free_path_1e-16_ohm_m2": 40.5, "lowest_plasma_frequency_eV": 2.06, "highest_plasma_frequency_eV": 2.45, "resistivity_times_mean_free_path_along_best_axis_1e-16_ohm_m2": 36.7, "resistivity_times_mean_free_path_along_worst_axis_1e-16_ohm_m2": 51.3}, "ground_state": {"method": "r²SCAN", "program": "dft", "energy_above_hull_meV_per_atom": 12, "magnetic_order": "none"}, "notes_on_the_results": {"notes": ["The plasma frequency is 2.45 eV in the ab plane and 2.06 along c, with a root mean square of 2.33. On their own k-mesh, these sums have 0.26 states per eV and atom at the Fermi level.", "The resistivity times λ is 36.7 × 10⁻¹⁶ Ω m² in the ab plane and 51.3 along c, with a harmonic mean of 40.5.", "The remaining notes are on the crystal's structure and ground state.", "The crystal lies 12 meV per atom above another structure of this formula, one built by analogy with a form of La₂CuAl₇, in space group P4mm."]}, "run_times": {"this_property": ["r²SCAN single point with band energies (10 atoms, 200 k-points, bands at 50 k-points): 18 s on 4 vCPUs (AMD EPYC).", "r²SCAN single point with band energies, 19 runs (10 atoms, 200 k-points): from 11 s (bands at 105 k-points) to 55 s (bands at 1,922 k-points) on 16 vCPUs (AMD EPYC), summing to 9.8 min.", "BoltzTraP2, band interpolation and Boltzmann transport, 5 runs (10 atoms): from 3 s (4 bands, 50 irreducible k-points) to 20 s (5 bands, 1,632 irreducible k-points) on 4 vCPUs (AMD EPYC), summing to 36 s.", "BoltzTraP2, band interpolation and Boltzmann transport, 2 runs (10 atoms, 5 bands): 1.7 min (4,301 irreducible k-points) and 12 min (11,532 irreducible k-points) on 32 vCPUs.", "Together these used 10 vCPU-hours."]}}